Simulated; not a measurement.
{"formula": "MgBeTe2", "space_group": "P-4m2", "property": "Seebeck coefficient against doping and temperature", "of": {"carriers": "holes"}, "method": {"name": "Boltzmann equation at a constant relaxation time, on HSE06's bands with spin–orbit coupling, as our own script fitted them to its levels and r²SCAN's", "program": "The DFT code and BoltzTraP2 26.3.1", "known_error": "In our only tests with gaps over 1 eV in r²SCAN, on three oxides and TiCoSb, whose gaps reach 2.2 eV, it fell short of all 14 measured coefficients, typically by a third."}, "notes": ["BoltzTraP2 interpolated the bands from 213 k-points that symmetry leaves distinct, and misses further points near the edges by about 1 meV.", "Each mass is that of one parabolic band with as many holes and the same conductivity or Seebeck coefficient.", "The values without an axis are for grains of all orientations side by side.", "While one sign of carrier conducts, the coefficient depends on how the relaxation time changes with energy, and not on its length. The second set of values has scattering in proportion to the density of states, which in doped crystals missed measurements by more, nearly always falling short, and sometimes had the wrong sign.", "Doping only moves the Fermi level in the static crystal's bands, which is crude at 10²¹ per cm³. Phonon drag and polarons are left out, and whether the crystal can be so doped or so heated isn't calculated.", "The remaining notes are on the crystal's structure and ground state.", "The gap in r²SCAN+rVV10 is typically 20 to 30% too narrow, by our tests.", "With spin–orbit coupling a gap in r²SCAN+rVV10 is usually too narrow, so it needn't be nearer the real one than the gap without."], "caution": "Some of these results are doubtful; see the notes after them.", "structure": {"cell": {"a": 4.203, "c": 6.247}, "sites": [["Mg", "1a", 0, 0, 0], ["Be", "1c", 0.5, 0.5, 0.5], ["Te", "2g", 0, 0.5, 0.2847]], "relaxed_in": "r²SCAN+rVV10", "starting_structure": "a calculated one from the Alexandria database"}, "values": {"net_doping_per_cm3": [1e+18, 1e+19, 1e+20, 1e+21], "seebeck_coefficient_microvolt_per_K": {"300 K": [395, 214, 106, 41], "600 K": [547, 354, 194, 80], "900 K": [637, 440, 258, 116]}, "seebeck_coefficient_with_scattering_by_density_of_states_microvolt_per_K": {"300 K": [308, 127, 31, 15], "600 K": [429, 236, 89, 31], "900 K": [511, 316, 146, 48]}, "seebeck_coefficient_by_axis_microvolt_per_K": {"a": {"300 K": [390, 208, 102, 42], "600 K": [541, 348, 190, 83], "900 K": [634, 438, 258, 122]}, "c": {"300 K": [417, 236, 117, 38], "600 K": [567, 373, 204, 73], "900 K": [643, 446, 259, 100]}}, "conductivity_over_relaxation_time_1e18_per_ohm_m_s": {"300 K": [0.055, 0.51, 3.8, 32], "600 K": [0.041, 0.41, 3.6, 31], "900 K": [0.036, 0.36, 3.4, 30]}, "conductivity_over_relaxation_time_by_axis_1e18_per_ohm_m_s": {"a": {"300 K": [0.066, 0.61, 4.2, 35], "600 K": [0.047, 0.46, 4.1, 35], "900 K": [0.041, 0.4, 3.8, 34]}, "c": {"300 K": [0.032, 0.31, 2.8, 26], "600 K": [0.029, 0.29, 2.8, 25], "900 K": [0.027, 0.27, 2.7, 23]}}, "fermi_level_below_the_valence_band_top_eV": {"300 K": [-0.05, 0.02, 0.12, 0.35], "600 K": [-0.18, -0.06, 0.09, 0.34], "900 K": [-0.34, -0.16, 0.03, 0.32]}, "conductivity_mass_in_electron_masses": {"300 K": [0.51, 0.55, 0.75, 0.87], "600 K": [0.68, 0.7, 0.77, 0.9], "900 K": [0.78, 0.78, 0.82, 0.93]}, "seebeck_mass_in_electron_masses": {"300 K": [0.46, 0.5, 0.83, 1.4], "600 K": [0.76, 0.78, 0.98, 1.4], "900 K": [1.0, 1.0, 1.1, 1.4]}, "highest_power_factor_over_relaxation_time_1e10_W_per_m_K2_s": {"300 K": 6.1, "600 K": 21, "900 K": 41}, "doping_at_that_power_factor_per_cm3": {"300 K": 4e+20, "600 K": 7e+20, "900 K": 1e+21}, "seebeck_coefficient_at_that_power_factor_microvolt_per_K": {"300 K": 65, "600 K": 95, "900 K": 116}, "with_a_coefficient_of_at_least_100_microvolt_per_K": {"highest_power_factor_over_relaxation_time_1e10_W_per_m_K2_s": {"300 K": 4.5, "600 K": 20}, "doping_at_that_power_factor_per_cm3": {"300 K": 1e+20, "600 K": 6e+20}, "seebeck_coefficient_at_that_power_factor_microvolt_per_K": {"300 K": 101, "600 K": 101}}, "gap_of_these_bands_eV": 2.63}, "ground_state": {"method": "r²SCAN+rVV10", "program": "dft", "energy_above_hull_meV_per_atom": 69, "magnetic_order": "none"}, "notes_on_the_results": {"notes": ["The bands are r²SCAN's, corrected by a fit to HSE06's own levels at 60 k-points. Near the edges the fit misses a point that is left out of it by about 2 meV, on average.", "The bands have a gap of 2.63 eV, against a gap of 2.34 eV in r²SCAN with spin–orbit coupling.", "Within 0.3 eV of their top, the valence bands have maxima at Γ (one valley) and at Γ (one valley, 0.17 eV lower).", "The highest power factor is sought among the dopings of 10¹⁷ to 10²¹ per cm³ that give the coefficient the carriers' own sign, and leave the Fermi level within 0.5 eV of the gap. At 900 K it is still rising at one of those limits. At 300 and 600 K its coefficient is under 100 μV/K in size, so the carriers' own conduction of heat would leave a poor thermoelectric."]}, "run_times": {"this_property": ["r²SCAN single point, 2 runs (4 atoms): 8 s (96 k-points) and 12 s (384 k-points) on 4 vCPUs (AMD EPYC).", "r²SCAN single point with band energies, 2 runs (4 atoms, 96 k-points): 6 s (bands at 23 k-points) and 13 s (bands at 78 k-points) on 4 vCPUs (AMD EPYC).", "r²SCAN+SOC single point with band energies, 2 runs (4 atoms, 96 k-points): 15 s (bands at 12 k-points) and 29 s (bands at 50 k-points) on 4 vCPUs (Intel Xeon).", "r²SCAN+SOC single point with band energies, 2 runs (4 atoms, 96 k-points): 12 s (bands at 136 k-points) and 13 s (bands at 78 k-points) on 16 vCPUs (Intel Xeon).", "Gaussian-process model of a hybrid's correction to the bands, 3 runs: 1 to 2 s each on 4 vCPUs (AMD EPYC), summing to 5 s.", "HSE06+SOC single point with band energies, 2 runs (4 atoms, 75 k-points, light settings): 39 s (bands at 28 k-points) and 69 s (bands at 20 k-points) on 16 vCPUs.", "BoltzTraP2, band interpolation and Boltzmann transport (4 atoms, 14 bands, 213 irreducible k-points): 6 s on 4 vCPUs (AMD EPYC).", "BoltzTraP2, band interpolation and search for valleys (4 atoms, 14 bands, 213 irreducible k-points): 3 s on 4 vCPUs (AMD EPYC).", "Together these used 42 vCPU-minutes."]}}